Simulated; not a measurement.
{"formula": "RbFeBr4", "space_group": "P2_1/m", "property": "band gap", "method": {"name": "HSE06, without phonons or spin–orbit coupling", "program": "dft", "known_error": "In our tests on 44 magnetic insulators of 3d metals, HSE06 missed the measured gap, mostly an edge of absorption, by 0.7 eV on average, and was usually too wide."}, "notes": ["Excitations within a partly filled d shell can absorb light far below this gap.", "Coordinates of k are in the reciprocal axes of the conventional cell.", "The remaining notes are on the crystal's structure and ground state.", "r²SCAN+U+rVV10 can choose the wrong magnetic order, or give one to a crystal that really has none."], "caution": "The crystal's structure or ground state is in some doubt; see the notes after the results.", "structure": {"cell": {"a": 6.681, "b": 9.994, "c": 6.736, "beta": 99.4}, "sites": [["Rb", "2e", 0.0801, 0.25, 0.217], ["Fe", "2e", 0.5763, 0.25, 0.7162], ["Br", "2e", 0.2257, 0.25, 0.734], ["Br", "2e", 0.6098, 0.25, 0.3738], ["Br", "4f", 0.267, 0.5611, 0.1181]], "relaxed_in": "r²SCAN+U+rVV10 (U = 2.5 eV on Fe)", "starting_structure": "a calculated one from the Alexandria database"}, "values": {"band_gap_eV": 3.09, "gap_type": "indirect", "valence_top_at": "zone-boundary point k = (0, 0.5, 0)", "conduction_bottom_at": "zone-boundary point k = (0.5, 0.5, −0.5)", "least_direct_gap_eV": 3.15, "least_direct_gap_at": "zone-boundary point k = (0.5, 0, −0.5)", "sizes_of_the_largest_moments_within_atomic_spheres_μB": {"Fe": 3.93, "Br": 0.14}}, "ground_state": {"method": "r²SCAN+U+rVV10", "program": "dft", "energy_above_hull_meV_per_atom": 24, "band_gap_eV": 2.33, "magnetic_order": "antiferromagnetic"}, "notes_on_the_results": {"notes": ["The remaining notes are on the crystal's structure and ground state.", "The crystal's relaxation moved far from the starting structure.", "Another structure of this formula, one from our own calculations in space group P2_1/c, lies 15 meV per atom below the crystal."]}, "run_times": {"this_property": ["HSE06 single point with band energies (12 atoms, 20 k-points, bands at 8 k-points, spin-polarised): 25 s on 16 vCPUs (AMD EPYC)."]}}